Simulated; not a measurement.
{"property": "formation energy and charge levels of a defect in a 2D semiconductor or insulator", "host": "monolayer SnS₂ (1T)", "formula": "SnS2", "defect": "Na on a site of Sn", "symbol": "Na_Sn", "series": ["Atoms on a site of Sn, in monolayer SnS₂, with what is put in changing", "Monolayers with Na on the site of a cation, with the host changing"], "method": "Plane-wave PAW DFT in our DFT code, on a free-standing monolayer that repeats only in its plane, with no symmetry and no vibrations. r²SCAN+rVV10 made 99 rough relaxations in a cell of 36 sites at one k-point, from different sites, remade bonds, random moves and net spins, and from the lowest neutral shapes among 120 relaxations in the learned potential PET-MAD and in another. r²SCAN+rVV10 relaxed the lowest few at each charge in the main cell of 108 sites at Γ, and HSE06, which has no dispersion here, relaxed the lowest few of those, and each charge's shape at the next. r²SCAN+rVV10 also tried HSE06's lowest. rev-vdW-DF2 relaxed only r²SCAN+rVV10's lowest, or failing that HSE06's. Each of these three functionals has its own lattice, which is held. Forces were brought under 0.025 eV/Å. The charges from −2 to +2 were tried. The screened hybrid is a single point on HSE06's structure. It is r²SCAN with a share of exact exchange that follows the sheet's calculated screening, from 13% at short range to 100% at long range. Spin–orbit coupling is only in the values that name it, which are single points with any moment along the normal. Each listed charge's lowest state in the main cell was tested by our DFT code's search for lower electronic states. A charged cell is corrected to a lone defect by our own form of the dielectric-slab correction (after Komsa and others, Phys. Rev. X 4, 031044), with r²SCAN+rVV10's static polarisabilities and the far atoms' potentials.", "lab_check_and_known_error": "This kind missed its lab check for levels, sites and ionisation energies, and passed it for the type of doping. The levels were measured by tunnelling in Mo and W dichalcogenides on substrates, while these sheets are free, and are themselves uncertain by 0.1 to 0.35 eV. With spin–orbit shifts added, HSE06's one-electron levels missed 21 measured depths by 0.30 eV on average (14% of the gap, against a mark of 10%), mostly by being shallower, and ordered 87% of clearly different pairs rightly. Its charge transition levels missed 12 by 0.29 eV (15%), the screened hybrid's by 0.27 (14%), and both ordered only 55% rightly. HSE06 had the measured type of doping in 24 of 26 cases, and the site, shape or spin in 10 of 14, some of them measured on thicker crystals, and two hosts' ionisation energies missed by 3% on average. Before doubtful measurements were set aside those were 25 of 29, 10 of 15 and, for three hosts, 6%. No formation energy was checked against a measurement. In r²SCAN+rVV10, and mostly in Mo and W dichalcogenides, a cell about twice as large moved formation energies and levels by 0.02 eV on average (under 1% of the mean energy or gap), though a shallow carrier's can move by 0.2. In that functional VASP repeated 49 formation energies to 0.02 eV on average (0.7% of their mean size), and 99 levels to under 0.01 eV (0.3% of the gap). In 59 cases from across this kind, a search with three times the starts found an HSE06 state that was over 0.1 eV lower (4% of a typical gap) at 10 of 195 charges, by up to 0.85 eV, though at none in a Mo or W dichalcogenide.", "definitions": "A defect counts as named while its guests stay near their sites and no other atom leaves its own by most of a bond. Other defects of the same atoms, such as swaps, weren't searched in full. Charge transition levels are thermodynamic, between the lowest shapes and spins found at each charge, and include the weakly screened energy of charging a sheet in vacuum. Of the band gaps, only the screened hybrid's and G₀W₀'s have that energy too, so a level just beyond another method's edge (a negative depth) can be inside a free sheet's gap. The screened hybrid's depths can be a few tenths of an eV too large, as its gap is mostly wider than G₀W₀'s and lacks spin–orbit coupling. A substrate or a dielectric would narrow the gap, and make donors and acceptors shallower. A carrier spreads over the cell if its mean weight on the outer half of the atoms is over 60% of that on all. A charge that is only such a carrier isn't counted, and a method that doesn't hold a charge has no value for its levels. A defect that is positive at mid-gap acts as a donor, and one that is negative as an acceptor, while a neutral one may still be a deep trap. There two charges are given where a level lies within 0.1 eV, and a neutral defect's spread carrier counts as given up. The screening length is 2π times the in-plane polarisability. One-electron levels are Kohn–Sham eigenvalues above that method's valence band, aligned by the far atoms with no charge correction. They're among the ten bands on either side of the last filled one, less those that spread over the cell. Without spin or spin–orbit coupling each holds two electrons. HSE06's solid reservoirs have r²SCAN+rVV10's cells, which are scaled to its own minimum unless they hold layers, chains or molecules. In a limit that is rich in one of the host's elements, the monolayer sets the other's, and no further compound is considered. A method in which the monolayer is unstable against its elements has no such limits. Heights count from the bent sheet, and nearest atoms are in Å from the defect's middle, with z along the normal. Moments are Hirshfeld's. A small v is a vacancy.", "notes": ["In HSE06 and r²SCAN+rVV10 neutral Na_Sn is metastable, since the same atoms are lower as another defect, which is described at the end. No barrier between them was calculated, and no other neutral value is of that form.", "Na_Sn(-1) is counted, in r²SCAN+rVV10 and the runs that start from it, with another shape. There: One Na lies 0.50 Å along the normal from a site of Sn, with 6 S at 2.67 (×2), 2.73, 2.80 (×2) and 2.87 Å and 2 Sn at 3.61 Å. Of the host's atoms, these have drawn together: S–S from 3.66 to 2.09 Å. Of the host's atoms, these have drawn apart: S–Sn from 2.57 to 3.62 Å and S–Sn from 2.57 to 3.64 Å. The sheet bends by 0.3 Å across the cell.", "Na_Sn(-2) has its Na 0.01 Å from the site in r²SCAN+rVV10, from which rev-vdW-DF2 starts, against HSE06's 0.20.", "At the charge +2 the atoms ended in HSE06 as another defect than when neutral, or didn't settle, so the levels and the stable charges leave it out.", "At the charge +1 the atoms ended in HSE06 as another defect than when neutral, or didn't settle, so the levels and the stable charges leave it out."], "host_values": {"lattice_constants_Å": {"HSE06": [3.66], "r²SCAN+rVV10": [3.655], "rev-vdW-DF2": [3.683]}, "bonds_in_HSE06_Å": {"Sn–S": [2.56]}, "band_gap_eV": {"HSE06": 2.52, "screened hybrid": 3.58, "r²SCAN+rVV10": 1.95, "rev-vdW-DF2": 1.48, "r²SCAN+rVV10 with spin–orbit coupling": 1.96, "G₀W₀ from r²SCAN, on HSE06's structure": 3.38}, "valence_band_from_the_vacuum_eV": {"HSE06": -7.44, "screened hybrid": -8.03, "r²SCAN+rVV10": -7.11, "rev-vdW-DF2": -6.95, "r²SCAN+rVV10 with spin–orbit coupling": -7.11}, "static_screening_length_in_r²SCAN+rVV10_Å": 46.2, "carriers_trapped_by_the_perfect_sheet": {"about": "In the same cells and methods, the sheet with no defect was searched for a pair of holes or of electrons that traps itself, from joined atoms and broken bonds, and in HSE06 for a single carrier, from a few distortions. A positive depth means that they are lower trapped than in the band, and a negative one that the state is metastable. No barrier to trapping was calculated, and none of this was checked against a measurement.", "states": [{"carriers": "two holes", "structure_in_HSE06": "Of the host's atoms, these have drawn together: S–S from 3.66 to 2.11 Å. Of the host's atoms, these have drawn apart: S–Sn from 2.56 to 3.73 Å and S–Sn from 2.56 to 3.74 Å. The sheet bends by 0.2 Å across the cell.", "transition": "(+2/0)", "above_the_valence_band_eV": {"HSE06": 0.08, "screened hybrid": 0.51, "r²SCAN+rVV10": -0.37}}]}, "formation_energy_eV_per_formula_unit": {"HSE06": -1.36, "r²SCAN+rVV10": -1.38, "rev-vdW-DF2": -1.11}}, "formation_energy_when_neutral_eV": {"caution": "Some of these results are doubtful; see the notes after them.", "from bcc Na and α-Sn": {"HSE06": 2.04, "r²SCAN+rVV10": 2.18, "rev-vdW-DF2": 1.82}, "on the two limits": "They are lower bounds, since a guest's own compounds with the host's elements may form first, which can raise them by several eV.", "Sn-rich, with Na from bcc Na": {"HSE06": 2.04, "r²SCAN+rVV10": 2.18, "rev-vdW-DF2": 1.82}, "S-rich, with Na from bcc Na": {"HSE06": 0.68, "r²SCAN+rVV10": 0.8, "rev-vdW-DF2": 0.71}, "notes_on_the_results": {"caution": ["At the charge 0 the same atoms were 0.2 eV lower as another defect, in HSE06, which isn't counted."]}}, "charge_with_the_Fermi_level_at_mid_gap": {}, "charges_stable_within_the_gap": {"HSE06": [0, -1], "screened hybrid": [0, -1, -2]}, "charge_transition_levels": [{"transition": "(0/-1)", "caution": "Some of these results are doubtful; see the notes after them.", "from_the_vacuum_eV": {"HSE06": -5.84, "screened hybrid": -5.9, "r²SCAN+rVV10": -5.87, "rev-vdW-DF2": -5.9, "r²SCAN+rVV10 with spin–orbit coupling": -5.87}, "above_the_valence_band_eV": {"HSE06": 1.6, "screened hybrid": 2.13, "r²SCAN+rVV10": 1.24, "rev-vdW-DF2": 1.05, "r²SCAN+rVV10 with spin–orbit coupling": 1.24}, "below_the_conduction_band_eV": {"HSE06": 0.92, "screened hybrid": 1.46, "r²SCAN+rVV10": 0.71, "rev-vdW-DF2": 0.44, "r²SCAN+rVV10 with spin–orbit coupling": 0.71}, "notes_on_the_results": {"caution": ["At the charge -1, r²SCAN+rVV10 has another shape or spin than HSE06, and rev-vdW-DF2 starts from that. At the charge 0 the same atoms were 0.2 eV lower as another defect, in HSE06, which isn't counted."]}}, {"transition": "(-1/-2)", "caution": "Some of these results are doubtful; see the notes after them.", "from_the_vacuum_eV": {"HSE06": -4.57, "screened hybrid": -4.8, "r²SCAN+rVV10": -4.94, "rev-vdW-DF2": -4.9, "r²SCAN+rVV10 with spin–orbit coupling": -4.94}, "above_the_valence_band_eV": {"HSE06": 2.88, "screened hybrid": 3.23, "r²SCAN+rVV10": 2.17, "rev-vdW-DF2": 2.05, "r²SCAN+rVV10 with spin–orbit coupling": 2.17}, "below_the_conduction_band_eV": {"HSE06": -0.35, "screened hybrid": 0.36, "r²SCAN+rVV10": -0.22, "rev-vdW-DF2": -0.56, "r²SCAN+rVV10 with spin–orbit coupling": -0.22}, "notes_on_the_results": {"caution": ["At the charge -1, r²SCAN+rVV10 has another shape or spin than HSE06, and rev-vdW-DF2 starts from that."]}}], "agreement_of_the_methods": "HSE06, r²SCAN+rVV10 and rev-vdW-DF2 agree on the sign of the formation energy from the elements, and span 0.36 eV, or 17% of the largest. From the vacuum, the 4 functionals' (0/-1) levels span 0.06 eV, or 2% of HSE06's gap. From the vacuum, the 4 functionals' (-1/-2) levels span 0.37 eV, or 15% of HSE06's gap.", "states": [{"charge": 0, "method": "HSE06", "net_spin_μB": 1, "structure": "One S lies 0.56 Å outwards and 0.93 Å sideways from a site of S, with 1 S at 1.96 Å, 1 Sn at 2.80 Å and 1 Na at 2.97 Å. From it, that site's other neighbours are 1 Sn at 4.04 Å. One S lies 0.56 Å outwards and 0.93 Å sideways from a site of S, with 1 S at 1.96 Å, 1 Sn at 2.80 Å and 1 Na at 2.97 Å. From it, that site's other neighbours are 1 Sn at 4.04 Å. One Na lies 0.31 Å along the normal and 0.06 Å sideways from a site of Sn, with 6 S at 2.66 (×2), 2.68, 2.77 and 2.97 (×2) Å and 2 Sn at 3.57 Å. The sheet bends by 0.2 Å across the cell.", "largest_moments_μB": ["S 0.45", "S 0.45"], "Bader_charges_e": ["S -0.23", "S -0.23", "Na +0.84"], "one_electron_levels_in_the_gap_eV": {"HSE06": ["0.15: up, filled, 93% on S, 7% on Sn", "0.27: up, filled, 93% on S", "0.19: down, filled, 92% on S, 7% on Sn", "0.29: down, filled, 93% on S, 5% on Sn", "1.78: down, empty, 93% on S"], "r²SCAN+rVV10 with spin–orbit coupling": ["0.10 (×3): filled", "0.17 (×2): filled", "0.38 (×2): filled", "1.01: empty"]}, "nearest_atoms": ["S -0.06 1.10 1.89", "S 0.92 -0.60 1.89", "Na -0.87 -0.50 -0.48", "S -2.75 -1.58 1.25", "S -0.81 -2.82 -1.76", "S -2.85 0.71 -1.76", "S 1.27 0.74 -1.53", "Sn 2.92 -0.29 -0.04", "Sn 1.21 2.68 -0.04", "Sn -2.89 2.75 -0.47", "Sn 0.93 -3.88 -0.47", "S 3.11 1.80 1.45", "S -0.76 3.66 -1.42", "S 2.79 -2.48 -1.43", "S 2.70 -4.63 1.30", "S -2.66 4.66 1.30", "Sn -2.64 -3.58 -0.20", "Sn -4.42 -0.49 -0.20", "S 1.02 4.73 1.44", "S 4.61 -1.48 1.43", "S -0.75 -4.65 1.26", "S -4.41 1.68 1.26"], "next_states_found": [{"higher_by_eV": {"HSE06": 0.52}, "net_spin_μB": 1, "structure": "One S lies 0.53 Å beyond the sheet's outer plane of atoms, with 1 S at 2.03 Å and 1 Sn at 2.47 Å. One Na lies 0.55 Å along the normal and 0.09 Å sideways from a site of Sn, with 5 S at 2.66, 2.68, 2.78, 2.80 and 3.14 Å and 2 Sn at 3.56 and 3.65 Å. A site of S is empty, and around it Sn–Sn is 4.06 Å, against 3.66 Å in the perfect sheet. Those two sites are 2.56 Å apart. Of the host's atoms, these have drawn apart: S–Sn from 2.56 to 3.32 Å. The sheet bends by 0.2 Å across the cell."}]}, {"charge": -1, "method": "HSE06", "net_spin_μB": 0, "structure": "One S lies 0.54 Å beyond the sheet's outer plane of atoms, with 1 S at 2.03 Å and 1 Sn at 2.47 Å. One Na lies 0.24 Å along the normal and 0.10 Å sideways from a site of Sn, with 5 S at 2.71 (×2) and 2.76 (×3) Å and 3 Sn at 3.50 (×2) and 3.60 Å. A site of S is empty, and around it Sn–Sn is 4.07 Å, against 3.66 Å in the perfect sheet. Those two sites are 2.56 Å apart. Of the host's atoms, these have drawn apart: S–Sn from 2.56 to 3.33 Å.", "Bader_charges_e": ["S -0.36", "Na +0.84"], "one_electron_levels_in_the_gap_eV": {"HSE06": ["0.13: filled, 92% on S, 6% on Sn", "0.20: filled, 92% on S, 8% on Sn", "0.27: filled, 92% on S, 8% on Sn", "0.41: filled, 92% on S, 5% on Sn", "0.45: filled, 92% on S, 5% on Sn"], "r²SCAN+rVV10 with spin–orbit coupling": ["0.04 (×4): filled", "0.18 (×2): filled", "0.36 (×4): filled", "0.53 (×2): filled", "0.90 (×2): filled"]}, "charge_correction_eV": 0.58, "nearest_atoms": ["S 1.91 0.27 -2.01", "Na -1.91 -0.70 -0.29", "S 3.86 0.80 -1.75", "Sn 1.72 -0.89 0.17", "S -1.77 1.51 1.35", "S -0.05 -1.80 1.43", "S -3.82 -1.78 1.39", "S -3.86 0.58 -1.66", "S -1.80 -3.06 -1.62", "Sn -0.03 2.79 0.31", "S 1.81 -2.95 -1.45", "S 1.74 3.65 -1.32", "Sn -5.40 -0.64 -0.12", "Sn -3.64 -3.74 -0.09", "S 1.85 1.43 1.38", "Sn -3.62 2.46 -0.09", "Sn 3.66 2.64 0.04", "S -1.73 3.65 -1.42", "Sn -0.10 -3.88 -0.04"], "next_states_found": [{"higher_by_eV": {"HSE06": 0.0}, "net_spin_μB": 0, "structure": "One Na lies 0.45 Å along the normal from a site of Sn, with 6 S at 2.68 (×2), 2.73, 2.81 (×2) and 2.87 Å and 2 Sn at 3.62 Å. Of the host's atoms, these have drawn together: S–S from 3.66 to 2.08 Å. Of the host's atoms, these have drawn apart: S–Sn from 2.56 to 3.73 Å (×2). The sheet bends by 0.2 Å across the cell."}, {"higher_by_eV": {"HSE06": 1.18}, "net_spin_μB": 2, "structure": "One Na lies 0.69 Å along the normal from a site of Sn, with 6 S at 2.64 (×3), 2.95, 2.97 and 3.06 Å and 2 Sn at 3.66 Å. The sheet bends by 0.2 Å across the cell."}]}, {"charge": -2, "method": "HSE06", "net_spin_μB": 1, "structure": "One Na lies 0.19 Å along the normal and 0.07 Å sideways from a site of Sn, with 6 S at 2.70, 2.74 (×2), 2.79 (×2) and 3.00 Å and 4 Sn at 3.51 (×2) and 3.59 (×2) Å.", "largest_moments_μB": ["S 0.68", "S 0.05"], "Bader_charges_e": ["Na +0.84"], "one_electron_levels_in_the_gap_eV": {"HSE06": ["0.12 (×2): up, filled, 92% on S, 8% on Sn", "0.14: up, filled, 92% on S, 8% on Sn", "0.22: up, filled, 92% on S, 6% on Sn", "0.25: up, filled, 91% on S, 7% on Sn", "0.47 (×2): up, filled, 92% on S, 5% on Sn", "0.04: down, filled, 92% on S, 7% on Sn", "0.13: down, filled, 93% on S, 7% on Sn", "0.17: down, filled, 92% on S, 8% on Sn", "0.25: down, filled, 92% on S, 5% on Sn", "0.29: down, filled, 91% on S, 7% on Sn", "0.44: down, filled, 92% on S, 5% on Sn", "0.54: down, filled, 93% on S, 5% on Sn", "1.25: down, empty, 92% on S, 5% on Sn"], "r²SCAN+rVV10 with spin–orbit coupling": ["0.04 (×2): filled", "0.07 (×2): filled", "0.12 (×4): filled", "0.15: filled", "0.24: filled", "0.31: filled", "0.37 (×3): filled", "0.41: filled", "0.50: filled", "0.62: filled", "0.64: empty"]}, "charge_correction_eV": 2.44, "nearest_atoms": ["Na 0.00 0.00 -0.29", "S 1.97 -1.02 1.41", "S -1.96 -1.02 1.41", "S 0.00 -2.34 -1.63", "S 2.03 1.24 -1.64", "S -2.02 1.24 -1.65", "S 0.00 2.47 1.42", "Sn -1.78 -3.02 -0.06", "Sn 1.78 -3.02 -0.06", "Sn 3.59 0.07 -0.09", "Sn -3.58 0.07 -0.09", "Sn -1.87 3.21 -0.22", "Sn 1.88 3.21 -0.21"]}], "lowest_neutral_shapes_of_the_search": [{"method": "r²SCAN+rVV10, roughly, in the small cell", "above_the_lowest_eV": 0.0, "net_spin_μB": 1, "structure": "One S lies 0.60 Å outwards and 0.93 Å sideways from a site of S, with 1 S at 1.97 Å, 1 Sn at 2.84 Å and 1 Na at 2.86 Å. From it, that site's other neighbours are 1 Sn at 4.04 Å. One S lies 0.60 Å outwards and 0.93 Å sideways from a site of S, with 1 S at 1.97 Å, 1 Sn at 2.84 Å and 1 Na at 2.86 Å. From it, that site's other neighbours are 1 Sn at 4.04 Å. One Na lies 0.15 Å along the normal from a site of Sn, with 6 S at 2.65 (×2), 2.67, 2.74 and 2.86 (×2) Å and 2 Sn at 3.53 Å."}, {"method": "r²SCAN+rVV10, roughly, in the small cell", "above_the_lowest_eV": 0.11, "net_spin_μB": 1, "structure": "One S lies 0.14 Å beyond the sheet's outer plane of atoms, with 1 S at 2.04 Å and 1 Sn at 2.50 Å. One Na lies 0.35 Å along the normal from a site of Sn, with 5 S at 2.68, 2.71 (×2), 2.80 and 2.83 Å and 4 Sn at 3.54 (×2), 3.58 and 3.64 Å. A site of S is empty, and around it Sn–Sn is 3.94 Å, against 3.66 Å in the perfect sheet. Those two sites are 2.57 Å apart. Of the host's atoms, these have drawn apart: S–Sn from 2.57 to 3.47 Å and S–Sn from 2.57 to 3.58 Å. The sheet bends by 0.2 Å across the cell."}, {"method": "r²SCAN+rVV10, roughly, in the small cell", "above_the_lowest_eV": 0.15, "net_spin_μB": 1, "structure": "One S lies 0.14 Å beyond the sheet's outer plane of atoms, with 1 S at 2.04 Å and 1 Sn at 2.50 Å. One Na lies 0.28 Å along the normal and 0.05 Å sideways from a site of Sn, with 5 S at 2.66, 2.69, 2.74, 2.82 and 2.85 Å and 4 Sn at 3.55, 3.57 and 3.61 (×2) Å. A site of S is empty, and around it Sn–Sn is 3.99 Å, against 3.66 Å in the perfect sheet. Those two sites are 2.57 Å apart. Of the host's atoms, these have drawn apart: S–Sn from 2.57 to 3.44 Å and S–Sn from 2.57 to 3.61 Å. The sheet bends by 0.2 Å across the cell."}, {"method": "r²SCAN+rVV10, roughly, in the small cell", "above_the_lowest_eV": 0.38, "net_spin_μB": 1, "structure": "One Na lies 0.37 Å along the normal and 0.15 Å sideways from a site of Sn, with 6 S at 2.67, 2.69, 2.76, 2.84, 2.90 and 3.08 Å and 3 Sn at 3.55, 3.58 and 3.61 Å. Of the host's atoms, these have drawn together: S–S from 3.66 to 2.11 Å. Of the host's atoms, these have drawn apart: S–Sn from 2.57 to 3.62 Å. The sheet bends by 0.2 Å across the cell."}], "the_same_neutral_atoms_as_another_defect": {"lower_by_eV": {"HSE06": 0.23, "r²SCAN+rVV10": 0.27}, "method": "HSE06", "net_spin_μB": 1, "structure": "One S lies 0.67 Å along the normal and 0.11 Å sideways from a site of Sn, with 2 S at 2.08 Å. From it, that site's other neighbours are 3 S at 3.30, 3.33 and 3.38 Å. One Na lies 1.18 Å beyond the sheet's outer plane of atoms, in line with a site of Sn along the normal, with 3 S at 2.66 (×2) and 2.70 Å. A site of S is empty, and around it Sn–Sn is 3.94 Å, against 3.66 Å in the perfect sheet. Those two sites are 2.56 Å apart. The sheet bends by 0.3 Å across the cell."}, "run_times": ["r²SCAN+rVV10 single point in our DFT code (36 atoms): 12 s on 4 vCPUs (AMD EPYC).", "r²SCAN+rVV10 rough relaxations of the search, up to eight in turn, in our DFT code, 20 runs (36 atoms): 37 to 1,542 s each on 4 vCPUs (AMD EPYC, Intel Xeon).", "relaxations with a learned potential, and not DFT (36 atoms): 16 s on one shared H100.", "relaxations with the learned potential PET-MAD, and not DFT (36 atoms): 66 s on 16 vCPUs (Intel Xeon).", "r²SCAN+rVV10 single point in our DFT code, 7 runs (108 atoms): 26 to 210 s each on 16 vCPUs (AMD EPYC, Intel Xeon).", "r²SCAN+rVV10 relaxation in our DFT code, 15 runs (108 atoms): 98 to 1,318 s each on 16 vCPUs (AMD EPYC, AMD EPYC 9755, Intel Xeon, Intel Xeon 6975P-C).", "HSE06 single point in our DFT code (108 atoms): 14 s on one H100.", "HSE06 relaxation in our DFT code, 15 runs (108 atoms): 111 to 3,733 s each on 16 vCPUs (AMD EPYC, AMD EPYC 9755, Intel Xeon).", "HSE06 relaxation in our DFT code, 5 runs (108 atoms): 11 to 28 s each on one H200.", "r²SCAN+rVV10 search for a lower electronic state in our DFT code, 7 runs (108 atoms): 108 to 1,618 s each on 16 vCPUs (AMD EPYC, AMD EPYC 9755, Intel Xeon).", "HSE06 search for a lower electronic state in our DFT code (108 atoms): 22 s on one H200.", "HSE06 search for a lower electronic state in our DFT code, 4 runs (108 atoms): 548 to 1,290 s each on 32 vCPUs (AMD EPYC 9755, Intel Xeon).", "screened hybrid single point in our DFT code (108 atoms): 26 s on one H200.", "screened hybrid single point with a search for a lower electronic state in our DFT code, 5 runs (108 atoms): 541 to 2,618 s each on 32 vCPUs (AMD EPYC, Intel Xeon).", "rev-vdW-DF2 single point in our DFT code (108 atoms): 23 s on 16 vCPUs (AMD EPYC).", "rev-vdW-DF2 relaxation with a search for a lower electronic state in our DFT code, 5 runs (108 atoms): 55 to 348 s each on 16 vCPUs (AMD EPYC, Intel Xeon).", "r²SCAN+rVV10 spin–orbit single point in our DFT code (108 atoms): 13 s on one H200.", "r²SCAN+rVV10 spin–orbit single point with a search for a lower electronic state in our DFT code, 5 runs (108 atoms): 67 to 1,517 s each on 32 vCPUs (AMD EPYC, Intel Xeon).", "HSE06 search for a lower electronic state in our DFT code, 2 runs (108 atoms): 780 to 1,520 s each on 16 vCPUs (AMD EPYC, AMD EPYC 9755)."]}